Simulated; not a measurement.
{"material": "amorphous SiO₂/largely crystalline HfO₂ with an oxide layer of 50% Ge and 50% Sr", "family": "dipole layers between amorphous silica and largely crystalline hafnia", "design": {"dopant": "Ge", "codopant": "Sr", "share": 50}, "added_cations_1e14_per_cm2": {"Ge": 3.63, "Sr": 3.63}, "method": "Learned potentials made this structure. NEP89 quenched the two films, and PET-MAD relaxed them, and then, with every mass set to 25 u, melted the middle of the stack at 5000 K, held it at 3200 K for 4.5 ps, cooled it to 1400 K in 9 ps and then to 100 K, and relaxed it. r²SCAN at 500 eV (PAW, Γ point, dipole correction) then relaxed it for up to 12 steps, towards 0.12 eV/Å. Atoms tagged 0 stayed where the potentials put them, and those tagged 2 moved as one body. The undoped stacks' and crystalline oxides' values were calculated beforehand in the DFT code, with the same PAW files. A threshold shift is the vacuum step of a blank, which is the same stack with a layer of HfO₂, less this stack's.", "check_against_measurements": "This method missed its check: for six elements, differences between mean shifts were 0.32 V off, where 0.25 was allowed and predicting no change gives 0.44. That supports a large change's direction, and not its size. The other quantities are unchecked. No measured shift was compared for Ge. Measured with Sr alone, in other stacks: the most negative of five caps of unknown dose (Kirsch et al., Applied Physics Letters, 2008), whose shifts were 0.25 to 0.6 V in size (Sivasubramani et al., VLSI Symposium 2007).", "limits": "There is no silicon channel, gate metal or fixed charge, and the layer was put at the interface by hand. The potentials have no explicit long-range electrostatics. PET-MAD's energies favour large dipoles more than r²SCAN's do, so it probably exaggerates differences between layers. The slab's free faces can set its gap. The melt's height is fixed by an assumed volume for each oxide, which the added thickness mostly repeats.", "note": "This is one small glass. Its step scatters from glass to glass by 0.6 to 1.2 V, depending on the layer, so only the mean of many is a prediction. A state's shares are as the DFT code divides it among the atoms, and another division would give other shares.", "zero_of_the_shifts": "The blank only adds HfO₂ to HfO₂, which should shift nothing, yet its vacuum step lies 0.26 ± 0.05 V from that of the stack with no layer, for an unknown cause. So the zero of these shifts is unsure by about that much, and those from the blank were mostly more negative than the measured ones.", "threshold_shift_of_all_cells_V": {"mean": -0.64, "standard_error": 0.074, "cells": 128, "mean_from_the_stack_with_no_layer": -0.375}, "r2SCAN": {"vacuum_step_hafnia_less_silica_eV": -1.936, "slab_gap_eV": 1.947, "highest_filled_state_shares": {"Si": 0.08, "O": 0.92, "Hf": 0.0, "Ge": 0.0, "Sr": 0.0}, "lowest_empty_state_shares": {"Si": 0.02, "O": 0.48, "Hf": 0.43, "Ge": 0.05, "Sr": 0.02}, "threshold_shift_V": -0.146, "largest_force_left_eV_per_angstrom": 0.253, "dopants": {"Ge": {"effective_coordination_number": 4.15, "oxygen_bond_angstrom": 1.774, "share_of_its_oxygens_on_Si": 0.31, "share_of_its_oxygens_on_Hf": 0.62}, "Sr": {"effective_coordination_number": 5.37, "oxygen_bond_angstrom": 2.554, "share_of_its_oxygens_on_Si": 0.65, "share_of_its_oxygens_on_Hf": 0.35}}, "Si_O_Si_bridges": 41, "oxygens_on_one_Si": 14, "O_O_bonds": 0}, "structure_from_the_learned_potentials": {"cell_angstrom": [10.5, 10.5, 29.0], "elements": "Si Si Si O O Si O Si O O O O O Si O Si O Si O O O Si O O Si O O O O O Si Si Si O Si Si O Si O O O O Si O Si O O O O O Si Si O O O Si Si O O O Si O O Si O O O O O O O O Hf O O O Hf O O O O O O O O O O O Hf Hf O O O O Hf O Hf Hf Hf Hf Hf O O O O Hf O Hf O Hf Hf O O O O Hf O O Hf O Hf Hf Hf O O Hf Hf O Hf Hf O O O O Hf O O O O O O O O O O O Ge O Sr Sr Sr Ge Ge O O Ge O O Sr O O O O O", "tags": "10000010011110101010001000001111110011000001101000111111111011110110100012221221221222211111122111212121121212221121112221122111221221211122122111111111111111111111", "positions_angstrom": [[2.634, 7.956, 10.968], [4.351, 6.326, 8.906], [2.448, 8.462, 8.057], [2.838, 4.144, 6.217], [7.627, 9.33, 5.359], [5.653, 1.527, 7.806], [5.182, 0.734, 9.098], [7.677, 0.293, 6.054], [6.146, 0.677, 6.487], [1.366, 2.599, 14.811], [7.909, 9.764, 11.594], [3.751, 6.816, 10.457], [3.192, 9.422, 11.504], [7.079, 5.138, 6.16], [9.885, 8.379, 10.372], [1.261, 4.443, 6.467], [2.521, 4.176, 10.295], [0.442, 7.311, 6.408], [3.727, 1.594, 11.128], [1.574, 8.473, 6.674], [0.241, 3.421, 5.666], [9.214, 2.897, 5.982], [8.911, 2.487, 12.286], [8.537, 1.519, 5.323], [8.112, 7.9, 5.989], [5.745, 7.101, 8.748], [7.882, 7.853, 7.61], [10.353, 6.924, 7.859], [0.262, 3.001, 10.373], [8.779, 1.416, 9.893], [9.962, 6.972, 9.494], [9.54, 9.468, 11.536], [0.832, 8.045, 13.599], [0.311, 5.735, 10.181], [7.291, 6.694, 8.599], [4.309, 4.074, 6.896], [5.447, 10.469, 12.32], [6.332, 9.148, 11.677], [3.362, 9.729, 8.405], [4.557, 2.524, 7.208], [8.149, 4.062, 5.598], [8.451, 0.153, 7.472], [8.473, 1.536, 8.34], [9.274, 8.095, 16.252], [4.998, 9.62, 8.766], [7.405, 5.312, 7.751], [1.748, 8.219, 9.591], [3.285, 7.091, 7.971], [7.002, 2.208, 8.41], [9.685, 7.836, 5.555], [3.824, 0.289, 12.115], [9.264, 6.573, 15.427], [8.366, 6.527, 9.786], [2.962, 3.504, 13.038], [6.262, 7.809, 12.469], [9.802, 1.9, 11.099], [2.689, 9.281, 16.033], [10.108, 8.912, 12.979], [10.382, 0.388, 11.413], [4.376, 4.826, 8.33], [2.792, 2.286, 14.2], [5.677, 9.112, 10.183], [3.133, 0.329, 16.239], [1.003, 4.313, 9.717], [0.984, 4.418, 8.087], [5.624, 9.076, 7.452], [2.159, 8.943, 17.569], [9.368, 2.627, 7.58], [7.766, 9.56, 17.87], [7.318, 6.586, 5.425], [1.026, 5.926, 5.829], [5.529, 4.662, 5.97], [1.296, 9.73, 19.541], [3.83, 6.344, 21.854], [6.317, 1.098, 23.614], [3.83, 9.844, 21.856], [6.681, 2.786, 19.425], [6.359, 6.345, 21.657], [1.112, 6.34, 21.678], [5.198, 4.579, 19.682], [6.316, 4.596, 23.611], [3.517, 1.091, 23.674], [3.024, 2.992, 18.122], [8.757, 8.092, 23.677], [1.071, 4.591, 23.634], [6.317, 8.101, 23.607], [9.086, 2.838, 21.862], [5.234, 1.196, 19.92], [6.485, 9.838, 19.543], [3.956, 8.005, 18.295], [5.22, 8.024, 20.002], [6.815, 3.439, 14.985], [5.691, 7.022, 17.695], [6.359, 9.851, 21.653], [2.368, 6.342, 23.257], [0.118, 2.797, 17.995], [1.455, 6.314, 19.636], [9.286, 4.644, 18.271], [10.204, 1.089, 22.157], [9.307, 1.192, 18.25], [7.61, 9.843, 23.242], [2.55, 8.075, 19.838], [1.113, 9.843, 21.676], [0.0, 4.533, 19.976], [2.53, 4.552, 19.911], [2.368, 2.84, 23.257], [8.133, 2.927, 17.916], [10.201, 4.589, 22.16], [8.961, 0.66, 16.135], [7.609, 6.342, 23.244], [2.368, 9.842, 23.258], [9.086, 9.84, 21.86], [0.012, 8.065, 20.087], [4.946, 9.83, 18.184], [6.361, 2.841, 21.654], [1.404, 2.785, 19.553], [9.576, 5.134, 16.139], [7.774, 1.033, 19.606], [7.609, 2.839, 23.243], [3.517, 8.092, 23.673], [4.948, 4.594, 22.138], [5.902, 7.321, 15.653], [6.673, 6.393, 19.491], [1.114, 2.836, 21.675], [3.832, 2.843, 21.858], [9.262, 8.014, 18.477], [3.948, 1.095, 17.936], [8.12, 6.341, 18.062], [4.947, 8.095, 22.136], [4.949, 1.094, 22.137], [2.466, 0.875, 19.312], [1.072, 8.093, 23.634], [8.755, 4.589, 23.675], [3.986, 2.755, 15.256], [10.202, 8.092, 22.159], [7.758, 8.113, 19.879], [0.023, 1.143, 20.015], [10.283, 9.848, 18.226], [1.073, 1.093, 23.634], [8.759, 1.088, 23.676], [0.131, 6.408, 18.177], [9.087, 6.341, 21.865], [3.516, 4.593, 23.672], [4.764, 4.662, 16.923], [6.758, 9.161, 15.266], [3.143, 0.828, 13.497], [3.813, 4.553, 18.526], [7.715, 4.575, 19.751], [2.802, 5.224, 15.253], [6.612, 1.881, 11.121], [9.372, 2.816, 14.833], [3.61, 3.362, 11.403], [5.503, 3.294, 16.042], [5.624, 2.248, 17.539], [4.88, 6.133, 14.558], [8.156, 9.613, 16.129], [3.984, 8.253, 16.075], [1.73, 8.828, 14.758], [6.396, 5.518, 12.854], [1.779, 7.498, 12.344], [7.731, 6.528, 14.883], [5.248, 3.897, 11.358], [3.005, 6.12, 18.073], [0.088, 6.784, 14.385]]}, "structure_after_r2SCAN": {"cell_angstrom": [10.5, 10.5, 29.0], "elements": "Si Si Si O O Si O Si O O O O O Si O Si O Si O O O Si O O Si O O O O O Si Si Si O Si Si O Si O O O O Si O Si O O O O O Si Si O O O Si Si O O O Si O O Si O O O O O O O O Hf O O O Hf O O O O O O O O O O O Hf Hf O O O O Hf O Hf Hf Hf Hf Hf O O O O Hf O Hf O Hf Hf O O O O Hf O O Hf O Hf Hf Hf O O Hf Hf O Hf Hf O O O O Hf O O O O O O O O O O O Ge O Sr Sr Sr Ge Ge O O Ge O O Sr O O O O O", "tags": "10000010011110101010001000001111110011000001101000111111111011110110100012221221221222211111122111212121121212221121112221122111221221211122122111111111111111111111", "positions_angstrom": [[2.61, 7.866, 10.845], [4.351, 6.326, 8.906], [2.448, 8.462, 8.057], [2.838, 4.144, 6.217], [7.627, 9.33, 5.359], [5.653, 1.527, 7.806], [5.238, 0.684, 9.084], [7.677, 0.293, 6.054], [6.146, 0.677, 6.487], [1.558, 2.755, 14.634], [7.784, 9.716, 11.526], [3.751, 6.745, 10.431], [3.12, 9.314, 11.394], [7.079, 5.138, 6.16], [9.808, 8.435, 10.194], [1.261, 4.443, 6.467], [2.469, 4.211, 10.339], [0.442, 7.311, 6.408], [3.56, 1.511, 10.883], [1.574, 8.473, 6.674], [0.241, 3.421, 5.666], [9.214, 2.897, 5.982], [8.892, 2.532, 12.142], [8.537, 1.519, 5.323], [8.112, 7.9, 5.989], [5.745, 7.101, 8.748], [7.882, 7.853, 7.61], [10.353, 6.924, 7.859], [0.289, 2.934, 10.301], [8.795, 1.323, 9.864], [9.93, 6.958, 9.452], [9.417, 9.438, 11.41], [0.68, 7.831, 13.258], [0.24, 5.703, 10.166], [7.291, 6.694, 8.599], [4.309, 4.074, 6.896], [5.3, 10.48, 12.228], [6.189, 9.152, 11.652], [3.362, 9.729, 8.405], [4.557, 2.524, 7.208], [8.149, 4.062, 5.598], [8.451, 0.153, 7.472], [8.473, 1.536, 8.34], [9.315, 7.916, 15.64], [5.012, 9.581, 8.68], [7.405, 5.312, 7.751], [1.694, 8.161, 9.522], [3.285, 7.091, 7.971], [7.002, 2.208, 8.41], [9.685, 7.836, 5.555], [3.681, 0.235, 11.896], [9.197, 6.366, 14.91], [8.336, 6.502, 9.811], [3.329, 3.364, 12.96], [6.029, 7.855, 12.55], [9.81, 1.863, 11.03], [2.591, 9.087, 15.501], [9.914, 8.707, 12.779], [10.303, 0.339, 11.447], [4.376, 4.826, 8.33], [2.88, 2.135, 14.031], [5.586, 9.04, 10.166], [2.826, 0.148, 15.747], [0.976, 4.303, 9.701], [0.984, 4.418, 8.087], [5.596, 9.024, 7.39], [2.202, 8.584, 17.007], [9.368, 2.627, 7.58], [7.918, 9.477, 17.231], [7.318, 6.586, 5.425], [1.026, 5.926, 5.829], [5.529, 4.662, 5.97], [1.482, 9.541, 18.864], [3.986, 6.157, 21.154], [6.473, 0.91, 22.913], [3.986, 9.656, 21.156], [6.837, 2.595, 18.765], [6.515, 6.157, 20.956], [1.268, 6.153, 20.977], [5.33, 4.446, 18.989], [6.472, 4.408, 22.91], [3.673, 0.903, 22.974], [3.156, 2.833, 17.496], [8.913, 7.905, 22.976], [1.227, 4.403, 22.933], [6.473, 7.913, 22.906], [9.242, 2.65, 21.162], [5.395, 1.002, 19.255], [6.588, 9.705, 18.836], [4.121, 7.849, 17.606], [5.367, 7.862, 19.285], [6.781, 3.288, 14.215], [5.812, 6.928, 16.903], [6.515, 9.664, 20.952], [2.524, 6.154, 22.557], [0.252, 2.62, 17.337], [1.603, 6.171, 18.934], [9.393, 4.46, 17.666], [10.36, 0.902, 21.456], [9.456, 0.986, 17.627], [7.766, 9.655, 22.541], [2.746, 7.891, 19.227], [1.269, 9.655, 20.976], [0.148, 4.358, 19.309], [2.662, 4.404, 19.239], [2.524, 2.652, 22.556], [8.292, 2.727, 17.245], [10.357, 4.402, 21.459], [9.197, 0.482, 15.513], [7.765, 6.154, 22.543], [2.524, 9.654, 22.557], [9.242, 9.653, 21.16], [0.181, 7.866, 19.396], [5.028, 9.711, 17.454], [6.517, 2.653, 20.954], [1.555, 2.605, 18.865], [9.492, 4.913, 15.572], [7.932, 0.86, 18.981], [7.765, 2.651, 22.542], [3.673, 7.904, 22.973], [5.104, 4.406, 21.437], [5.846, 7.374, 14.713], [6.777, 6.249, 18.747], [1.27, 2.648, 20.974], [3.988, 2.655, 21.158], [9.389, 7.855, 17.831], [4.05, 0.99, 17.129], [8.251, 6.185, 17.408], [5.103, 7.908, 21.435], [5.105, 0.906, 21.436], [2.622, 0.689, 18.576], [1.228, 7.905, 22.934], [8.911, 4.401, 22.974], [4.218, 2.048, 15.042], [10.358, 7.904, 21.459], [7.881, 7.955, 19.194], [0.193, 0.955, 19.339], [10.439, 9.657, 17.569], [1.229, 0.906, 22.934], [8.915, 0.901, 22.975], [0.256, 6.219, 17.478], [9.243, 6.154, 21.164], [3.672, 4.406, 22.972], [4.783, 4.471, 16.22], [6.884, 9.228, 14.62], [2.863, 0.726, 13.198], [3.934, 4.403, 17.86], [7.833, 4.41, 19.067], [2.745, 5.247, 14.695], [6.638, 1.78, 11.111], [9.5, 2.698, 14.506], [3.64, 3.258, 11.215], [5.626, 3.128, 15.452], [5.824, 2.134, 16.961], [4.878, 5.924, 13.934], [8.304, 9.492, 15.487], [3.975, 8.204, 15.335], [1.54, 8.634, 14.364], [6.536, 5.282, 12.387], [1.692, 7.317, 12.088], [7.715, 6.41, 14.286], [5.268, 3.75, 10.998], [3.136, 5.969, 17.386], [0.044, 6.473, 13.907]]}, "run_times": ["melt and quench of 2 cells with the learned potential PET-MAD, 64 runs (164 atoms): 3,518 to 6,139 s each on 4 vCPUs (AMD EPYC).", "r²SCAN relaxation, 128 runs (164 atoms): 112 to 991 s each on 16 vCPUs (AMD EPYC, Intel Xeon).", "HSE06 single point, 4 runs (164 atoms): 433 to 729 s each on 16 vCPUs (AMD EPYC, Intel Xeon)."]}